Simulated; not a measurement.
{"material": "Pnma LaScO₃(100) on Pm-3m FeCo(110)", "what": "A dielectric film's permittivity, and the inverse capacitance of its ideal interface, calculated in r²SCAN+rVV10", "check_against_measurements": "The interface capacitance from this method failed its check against measurements, so it is only an ideal, abrupt interface's and shouldn't be taken for a real device's. On six measured capacitors it did worse than guessing, being about 60 m²/F too low for two of amorphous Al₂O₃, for which sapphire stood in, and from 7 too low to 9 too high for the others. The permittivities were far better than guessing, but also missed the bars that were set beforehand: the static one through a few crystals with soft modes, and the electronic one narrowly.", "cell": {"method": "Both lattices are from r²SCAN+rVV10 in VASP, and the electrode is strained to fit the film. This is the pair's smallest fit, whose faces needn't be those that would grow. The learned potential PET-MAD, with D3's dispersion, relaxed 32 placings and chose the endings and how the two lie. The potential has no spin, so it held the electrode rigid, with stand-ins for any Fe or Co. r²SCAN+rVV10 in our DFT code then relaxed the stack to 0.01 eV/Å, within any symmetry that it nearly had, and with the electrode's last 3 Å held where that potential left it. In DFT the electrode started as a ferromagnet. It wasn't searched for unstable modes, and nothing tests whether the two would react.", "film": {"bulk_lattice_lengths_A": [5.786, 8.083, 5.672], "atoms": 90, "thickness_between_outer_atoms_A": 25.1, "plane_at_the_interface_before_relaxing": "2 O"}, "electrode": {"bulk_lattice_lengths_A": [2.828, 2.828, 2.828], "atoms": 40, "thickness_between_outer_atoms_A": 8.0, "plane_at_the_interface_before_relaxing": "4 Fe and 4 Co", "strain_in_the_plane": "+1.1% and +0.3%"}, "shortest_distance_across": "2.12 Å, from the electrode's Fe to the film's O"}, "definitions": "The permittivity is along the film's normal. For a film of thickness t, 1/C per area is t/(ε ε₀) plus this one interface's inverse capacitance, and a capacitor's other interface adds its own. t counts from where the film would begin if all its atoms had the density of its middle, and each Å by which that plane is moved into the film adds 11.29/ε m²/F. A negative value only means that the film acts thinner than t. The added oxide thickness is the same quantity in Å of SiO₂. The electrode's imperfect screening is included. A small part of that, the Fermi level's rise within its bands, was worked out from its levels outside the program. Here t counts from 1.19 Å above the electrode's highest atom. Our DFT code's own output counts t from the input's dielectric_boundary, midway between the two sides, and lacks that small part, so it prints another value.", "with_relaxed_ions": {"method": "r²SCAN+rVV10, on 5×3 k-points with 0.15 eV of Gaussian smearing. A charged sheet over the film draws in 3×10¹² electrons per cm², and the values come from a straight line through the potential's change in the film. The ions relax in its field, at 0 K, with the film free along its normal and in shear but clamped in its plane. Constant forces cancel those that the first relaxation left.", "program": "Our DFT code (PAW, 500 eV)", "known_error": "The permittivity was a median of 4% from measurements at room temperature, on 39 crystals, but four of the five measured above 30 came out 18 to 110% too high. The inverse capacitance failed its check, and in trials on about 40 stacks a thicker film, a tighter relaxation or an electrode's finer k-mesh moved it by up to 0.8 m²/F, but for one that then fell into another structure.", "warnings": ["Some of these results are doubtful; see the notes after them."], "moment_of_the_cell_bohr_magnetons": 95.4, "errors_from_the_lines_bend_and_any_leak_alone": {"permittivity": 0.9, "inverse_capacitance_m2_per_F": 0.2}, "static_permittivity": 28.0, "inverse_interface_capacitance_m2_per_F": 0.2, "added_oxide_thickness_A": 0.1, "notes_on_the_results": {"warnings": ["The gate stack's results may be inaccurate because the permittivity varies by 3.2% near the middle of the film. Use a thicker film of one material."]}}, "with_frozen_ions": {"method": "r²SCAN+rVV10, on 5×3 k-points with 0.15 eV of Gaussian smearing. A charged sheet over the film draws in 3×10¹² electrons per cm², and the values come from a straight line through the potential's change in the film. The ions are frozen.", "program": "Our DFT code (PAW, 500 eV)", "known_error": "The permittivity was 5% too high on average, against 36 measured crystals. This inverse capacitance wasn't compared with measurements. A k-mesh twice as fine moved it by up to 0.3 m²/F on ten electrodes. VASP repeated it within 0.5 on five of the six stacks that had a value in both codes.", "moment_of_the_cell_bohr_magnetons": 95.4, "errors_from_the_lines_bend_and_any_leak_alone": {"permittivity": 0.0008, "inverse_capacitance_m2_per_F": 0.006}, "electronic_permittivity": 4.65, "inverse_interface_capacitance_m2_per_F": -0.7, "added_oxide_thickness_A": -0.2}, "bulk_crystal": {"method": "The dielectric response of the film's bulk crystal in r²SCAN+rVV10, along the film's normal, at 0 K and in a fixed cell", "program": "our DFT code", "known_error": "Against measurements, the electronic value was 5% too high on average (41 crystals). The static one was a median of 5% off (43), but up to 60% too high where a mode is soft, and over three times too high in rutile.", "pressure_at_this_lattice_GPa": -0.8, "static_permittivity": 28.2, "electronic_permittivity": 4.65}, "structure": {"about": "As relaxed above. The first 90 atoms are the film's.", "cell_in_the_plane_A": [[5.672, 0.0], [0.0, 8.083]], "symbols": "O O La O Sc Sc O La O O O O La O Sc Sc O La O O O O La O Sc Sc O La O O O O La O Sc Sc O La O O O O La O Sc Sc O La O O O O La O Sc Sc O La O O O O La O Sc Sc O La O O O O La O Sc Sc O La O O O O La O Sc Sc O La O O Fe Co Fe Co Fe Co Fe Co Fe Co Fe Co Fe Co Fe Co Fe Co Fe Co Fe Co Fe Co Fe Co Fe Co Fe Co Fe Co Fe Co Fe Co Fe Co Fe Co", "positions_A": "3.79 3.34 40.63; 3.79 -0.46 40.63; 3.01 5.48 39.90; 0.56 1.44 40.00; 5.57 -0.48 39.70; 5.57 3.37 39.70; 5.36 5.48 39.63; 2.87 1.44 39.59; 1.69 3.84 38.60; 1.69 7.12 38.60; 4.62 3.06 37.98; 4.62 -0.18 37.98; 0.16 5.48 37.16; 2.35 1.44 37.05; 2.88 -0.57 36.89; 2.88 3.45 36.89; 3.43 5.48 36.82; 5.69 1.44 36.58; 1.23 3.89 35.69; 1.23 7.08 35.69; 4.05 3.06 35.16; 4.05 -0.18 35.16; 2.83 5.48 34.26; 0.60 1.44 34.16; 0.06 -0.59 33.98; 0.06 3.47 33.98; 5.17 5.48 33.80; 2.96 1.44 33.74; 1.74 3.89 32.81; 1.74 7.07 32.81; 4.58 3.04 32.28; 4.58 -0.16 32.28; 0.12 5.48 31.34; 2.35 1.44 31.29; 2.90 -0.58 31.11; 2.90 3.46 31.11; 3.45 5.48 30.91; 5.67 1.44 30.85; 1.22 3.88 29.92; 1.22 7.09 29.92; 4.06 3.04 29.40; 4.06 -0.16 29.40; 2.84 5.48 28.47; 0.61 1.44 28.40; 0.06 -0.58 28.22; 0.06 3.46 28.22; 5.18 5.48 28.04; 2.96 1.44 27.97; 1.74 3.88 27.04; 1.74 7.09 27.04; 4.57 3.04 26.51; 4.57 -0.16 26.51; 0.12 5.48 25.58; 2.34 1.44 25.50; 2.89 -0.58 25.33; 2.89 3.46 25.33; 3.45 5.48 25.15; 5.67 1.44 25.08; 1.22 3.88 24.16; 1.21 7.09 24.16; 4.05 3.04 23.63; 4.05 -0.17 23.63; 2.84 5.48 22.69; 0.60 1.44 22.61; 0.06 -0.60 22.45; 0.06 3.48 22.45; 5.18 5.48 22.26; 2.94 1.44 22.23; 1.75 3.85 21.29; 1.75 7.11 21.29; 4.59 3.07 20.73; 4.59 -0.19 20.73; 0.09 5.48 19.73; 2.40 1.44 19.75; 2.90 7.50 19.60; 2.90 3.46 19.60; 3.39 5.48 19.45; 5.71 1.44 19.38; 1.22 3.78 18.42; 1.22 7.18 18.42; 3.97 3.10 17.80; 3.97 -0.22 17.80; 2.88 5.48 16.97; 0.48 1.44 17.03; 5.71 7.44 16.75; 5.71 3.52 16.75; 5.23 5.48 17.08; 2.77 1.44 16.63; 1.74 3.83 15.51; 1.74 7.13 15.52; 3.21 7.51 6.00; 4.63 5.49 6.00; 3.21 5.49 7.98; 4.63 7.51 7.98; 3.21 7.51 9.98; 4.63 5.49 10.00; 3.20 5.49 12.03; 4.62 7.51 11.99; 3.25 7.51 14.04; 4.64 5.49 13.95; 3.21 3.47 6.00; 4.63 1.45 6.00; 3.21 1.45 7.98; 4.63 3.47 7.98; 3.21 3.48 9.98; 4.63 1.45 9.96; 3.23 1.45 11.95; 4.62 3.47 11.99; 3.25 3.47 14.04; 4.63 1.45 13.91; 0.37 7.51 6.00; 1.79 5.49 6.00; 0.37 5.49 7.98; 1.79 7.51 7.98; 0.37 7.51 9.98; 1.79 5.49 9.99; 0.38 5.49 12.01; 1.80 7.50 11.97; 0.36 7.53 13.95; 1.77 5.49 13.98; 0.37 3.47 6.00; 1.79 1.45 6.00; 0.37 1.45 7.98; 1.79 3.47 7.98; 0.37 3.48 9.98; 1.79 1.45 9.97; 0.36 1.45 11.93; 1.80 3.48 11.97; 0.36 3.45 13.95; 1.78 1.45 13.72"}, "run_times": ["structure search with the learned potential PET-MAD and D3 (130 atoms): 240 s on 16 vCPUs (AMD EPYC).", "r²SCAN+rVV10 relaxation of the stack in our DFT code (130 atoms): 2,223 s on 32 vCPUs (AMD EPYC).", "r²SCAN+rVV10 gating of the stack with frozen ions in our DFT code (130 atoms): 1,406 s on 32 vCPUs (AMD EPYC).", "r²SCAN+rVV10 gating of the stack with relaxed ions in our DFT code (130 atoms): 5,475 s on 60 vCPUs (Intel Xeon).", "r²SCAN+rVV10 dielectric response of the bulk crystal in our DFT code (20 atoms): 153 s on 16 vCPUs (AMD EPYC)."]}